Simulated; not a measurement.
{"formula": "Na3Fe2SnO6", "space_group": "C2", "property": "refractive index and optical absorption", "method": {"name": "r²SCAN+U by independent particles, moved to HSE06's gap, without excitons, local fields, phonons or spin–orbit coupling", "program": "dft", "known_error": "We have no test on magnets, and in our tests on 54 other crystals with direct gaps over 1.2 eV, it missed the refractive index measured below the gap by 3% on average."}, "notes": ["In a magnet one shift for all transitions is crude, and those within an ion's own shell, which colour many such crystals, are missing.", "The onsets share the error of HSE06's gap. In our tests on 44 magnetic insulators of 3d metals, HSE06 missed the measured gap, mostly an edge of absorption, by 0.7 eV on average, and was usually too wide.", "The remaining notes are on the crystal's structure and ground state.", "In our tests on oxides, the gap in r²SCAN with a U missed measured ones by 0.5 eV on average, and was about as often too wide as too narrow.", "r²SCAN+U can choose the wrong magnetic order, or give one to a crystal that really has none.", "With a U, an order of the d orbitals can distort a crystal far more than it really does."], "caution": "The crystal's structure or ground state is in some doubt; see the notes after the results.", "values": {"refractive_index_at_long_wavelengths": 1.95, "electronic_permittivity": 3.82, "refractive_index_at_589_nm": 1.78, "refractive_index_at_589_nm_by_polarisation": {"along b": 1.44, "perpendicular to the ab plane": 1.88, "along a": 2.01}, "birefringence_at_long_wavelengths": 0.183, "birefringence_at_589_nm": 0.575, "abbe_number": null, "onset_of_direct_absorption_at_1_per_μm_eV": 1.9, "onset_above_band_gap_eV": 0.0, "onset_of_direct_absorption_at_10_per_μm_eV": 1.95, "direct_absorption_at_589_nm_per_μm": 5.1, "efficiency_of_an_ideal_solar_cell_0.5_μm_thick_by_direct_absorption_percent": 11.9}, "structure": {"cell": {"a": 5.361, "b": 9.391, "c": 5.641, "beta": 108}, "sites": [["Na", "2a", 0, 0, 0], ["Na", "2a", 0, 0.3238, 0], ["Na", "2a", 0, 0.6682, 0], ["Fe", "2b", 0, 0.1633, 0.5], ["Fe", "2b", 0, 0.8342, 0.5], ["Sn", "2b", 0, 0.4965, 0.5], ["O", "4c", 0.2266, 0.664, 0.7013], ["O", "4c", 0.244, 0.9876, 0.7114], ["O", "4c", 0.2456, 0.3388, 0.7071]], "relaxed_in": "r²SCAN+U (U = 2.5 eV on Fe)", "starting_structure": "a calculated one from the Alexandria database"}, "ground_state": {"method": "r²SCAN+U", "program": "dft", "energy_above_hull_meV_per_atom": 1, "magnetic_order": "antiferromagnetic"}, "notes_on_the_results": {"notes": ["Every transition is moved up by 0.46 eV, which makes the least direct gap 1.90 eV, as in HSE06. That is also its band gap.", "The transition across r²SCAN+U's least direct gap is weak: its Kane energy 2|p|²/m is 0.03 eV, as a mean over polarisations. The first transition at that point whose mean Kane energy is 1 eV or more lies 2.98 eV higher. But absorption is strong just above that gap, so the transition across the least direct gap doesn't describe the edge.", "Some polarisation reaches 1 per μm at 1.90 eV, but from 2.16 to 2.72 eV none does, and only at 2.96 eV do they all. The first polarisation lies at 12° from b and the last at 44° from c, 76° apart. In between, the strongest absorption falls back to 0.00 per μm, at 2.28 eV.", "Up to 9 eV, the mean ε₂, smoothed by 0.1 eV, has 7 peaks, of which the lowest in energy and the most prominent are 1.1 at 2.0 eV, 0.64 at 3.0 eV, 3.7 at 5.3 eV and 2.8 at 8.9 eV.", "Light of 589 nm lies above the direct gap, so the index there is the real part of a complex one, which we haven't tested and which can change fast with the wavelength. The mean index doesn't rise from 656 nm to 486, where it is 2.31 and 2.02, so it has no Abbe number.", "The mean indices, the absorption, its onsets and the efficiency are from n and k averaged over the three principal polarisations, whose permittivities are the eigenvalues of the complex tensor. The electronic permittivity is the mean of those eigenvalues in the static limit, and so needn't be the mean index squared. At 589 nm the three polarisations have indices of 1.44, 1.88 and 2.01, and coefficients 4πk/λ of 14, 0.15 and 1.0 per μm. The onsets that are given for single polarisations are for linear ones, which needn't be these. Where the polarisations differ much, a real film or powder can be far from their mean, depending on its grains' size and orientation.", "Sunlight (AM1.5G) offers 17.0 mA/cm² above the band gap of 1.90 eV, of which a film 500 nm thick on a mirror, with no reflection at its front, absorbs 8.2. With only the radiative loss of a perfect absorber with that gap, a film's efficiency would be 11.9%.", "The remaining notes are on the crystal's structure and ground state.", "The crystal's relaxation began in space group C2/m with 12 atoms in the primitive cell, and didn't keep that symmetry.", "The lowest calculated mixture of competing phases rests on the fitted energy of Fe, with which that metal's compounds are usually off by 0.1 eV for each of its atoms, and seldom by over 0.3. Alloys and other metal-rich compounds of Fe are left out in r²SCAN+U, and one of them might lower the mixture."]}, "run_times": {"this_property": ["HSE06 single point with band energies, 2 runs (24 atoms, 32 k-points, bands at 6 k-points, spin-polarised): 3.5 to 5.8 min each on 16 vCPUs (Intel Xeon).", "PBEsol+U single point, 2 runs (24 atoms, 12 k-points, spin-polarised): 11 to 20 s each on 4 vCPUs (Intel Xeon).", "PBEsol+U search for the lowest filling of the orbitals (24 atoms, 12 k-points, spin-polarised, light settings): 58 s on 4 vCPUs (Intel Xeon).", "r²SCAN+U single point with independent-particle optics (24 atoms, 144 k-points, 72-point k-mesh for the optics, 192 bands, k·p interpolation between the k-points, spin-polarised): 3.6 min on 16 vCPUs (Intel Xeon).", "r²SCAN+U single point with independent-particle optics (24 atoms, 144 k-points, 1 k-point for the optics, 50 empty bands, spin-polarised): 4.9 min on 16 vCPUs (Intel Xeon).", "Together these used 4.9 vCPU-hours."]}}